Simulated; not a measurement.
{"formula": "PtSe2", "space_group": "P-3m1", "property": "surface energy and work function", "of": {"face": "(0 0 0 1)", "termination": "Se, with Pt at 1.30 Å beneath it as cut"}, "method": {"name": "r²SCAN+rVV10 on a slab", "program": "dft", "known_error": "In our r²SCAN tests, work functions were 0.2 eV too low on average and up to 0.7 (37 faces of 16 crystals), and five elements' mean surface energies within 21% of measurement; compounds' are untested."}, "notes": ["The surface stress is rough: in our test on one face of a metal, it went from 0.8 to 1.9 N/m with the mesh and the thickness.", "Layers, chains or molecules can stay where the learned potential left them, with forces under the limit, so the outer atoms' moves are unsure.", "The cut breaks no bond between nearest neighbours.", "The slab is bare and stoichiometric. A learned potential (PET-OMat) chose its cut and starting positions, from which r²SCAN+rVV10 relaxed it. A reconstruction may have been missed, and no other thickness was tried.", "The values leave out spin–orbit coupling."], "caution": "Some of these results are doubtful; see the notes after them.", "values": {"surface_energy_J_per_m2": 0.2, "cleavage_energy_meV_per_A2": 24.6, "work_function_eV": null, "tensile_surface_stress_averaged_over_directions_N_per_m": 0.7, "outer_atoms_move_out_from_slab_middle_A": {"Se": 0.04}}, "structure": {"cell": {"a": 3.729, "c": 5.271}, "sites": [["Pt", "1a", 0, 0, 0], ["Se", "2d", "1/3", "2/3", 0.2464]], "relaxed_in": "r²SCAN+rVV10", "starting_structure": "a measured one from the Crystallography Open Database", "slab": {"atoms": 9, "thickness_A": 15.8, "surface_cell": {"a": 3.73, "b": 3.73, "gamma": 120.0}}}, "ground_state": {"method": "r²SCAN+rVV10", "program": "dft", "energy_above_hull_meV_per_atom": 0, "magnetic_order": "none"}, "notes_on_the_results": {"notes": ["The crystal has next to no gap, but the slab has one of 0.35 eV, and its Fermi level is taken at the middle of that. So its levels are unreliable, and aren't given as values."]}, "run_times": {"this_property": ["The learned potential PET-OMat, first guess at the structure, which DFT may not use (3 atoms): 8 s on 4 vCPUs (AMD EPYC).", "The learned potential PET-OMat, screening and relaxations of candidate slabs (at most 112 atoms, 12 faces): 48 s on 16 vCPUs (AMD EPYC).", "r²SCAN+rVV10 relaxation in a fixed cell (9 atoms, 100 k-points, cell with vacuum, 4 steps): 12 s on 16 vCPUs (AMD EPYC).", "r²SCAN+rVV10 single point, 2 runs: 13 s (3 atoms, 2,925 k-points) and 27 s (9 atoms, 225 k-points, cell with vacuum) on 4 vCPUs (Intel Xeon).", "r²SCAN+rVV10 single point with band energies (9 atoms, 225 k-points, bands at 16 k-points, cell with vacuum): 7 s on 16 vCPUs (AMD EPYC).", "Together these used 21 vCPU-minutes."]}}